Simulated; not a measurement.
{"formula": "Ca3ZnPu2N6", "space_group": "C2/m", "property": "refractive index and optical absorption", "method": {"name": "r²SCAN by independent particles, moved to HSE06's gap, without excitons, local fields, phonons or spin–orbit coupling", "program": "dft", "known_error": "We have no test on magnets, and in our tests on 54 other crystals with direct gaps over 1.2 eV, it missed the refractive index measured below the gap by 3% on average."}, "notes": ["Spin–orbit coupling, which is left out, splits a partly filled f shell, and may change the gap and this spectrum markedly.", "The onsets share the error of HSE06's gap. We have no test on such magnets, and in our tests on four magnetic dioxides of actinides HSE06 missed the measured gap by 0.3 eV on average.", "The remaining notes are on the crystal's structure and ground state.", "A partly filled 5f shell has several states in r²SCAN, and a calculation can end in one that is up to 0.1 eV per atom above the lowest, with another gap and another ranking of the magnetic orders.", "r²SCAN puts the filled 5f levels of plutonium too high and the empty ones too low, so the real gap may be much wider than r²SCAN's.", "With spin–orbit coupling a gap in r²SCAN is usually too narrow, so it needn't be nearer the real one than the gap without.", "r²SCAN can choose the wrong magnetic order, or give one to a crystal that really has none."], "caution": "Some of these results are doubtful; see the notes after them.", "structure": {"cell": {"a": 5.637, "b": 10.964, "c": 5.708, "beta": 100.72}, "sites": [["Ca", "2a", 0, 0, 0], ["Ca", "4g", 0, 0.346, 0], ["Zn", "2d", 0, 0.5, 0.5], ["Pu", "4h", 0, 0.1631, 0.5], ["N", "4i", 0.2675, 0, 0.7195], ["N", "8j", 0.2007, 0.1753, 0.261]], "relaxed_in": "r²SCAN", "starting_structure": "a calculated one from the Alexandria database"}, "values": {"refractive_index_at_long_wavelengths": 2.46, "electronic_permittivity": 6.08, "refractive_index_at_589_nm": 2.64, "refractive_index_at_589_nm_by_polarisation": {"at 43° from c": 2.34, "along b": 2.62, "at 32° from a": 2.94}, "birefringence_at_long_wavelengths": 0.512, "birefringence_at_589_nm": 0.598, "abbe_number": null, "onset_of_direct_absorption_at_1_per_μm_eV": 2.6, "onset_above_band_gap_eV": 0.01, "onset_of_direct_absorption_at_10_per_μm_eV": 2.62, "direct_absorption_at_589_nm_per_μm": 0, "efficiency_of_an_ideal_solar_cell_0.5_μm_thick_by_direct_absorption_percent": 10.7}, "ground_state": {"method": "r²SCAN", "program": "dft", "energy_above_hull_meV_per_atom": 14, "magnetic_order": "antiferromagnetic", "kind_of_order_is_decided_in_this_method": false}, "notes_on_the_results": {"notes": ["Every transition is moved up by 1.45 eV, which makes the least direct gap 2.60 eV, as in HSE06. That is also its band gap, to within 0.02 eV. The spectrum's run in the DFT code moved the transitions up by 1.11 eV, and our own script moved them from there to HSE06's direct gap, keeping their dipoles and finding the change in ε₁ by the Kramers–Kronig relation.", "The transition across r²SCAN's least direct gap is weak: its Kane energy 2|p|²/m is 0.21 eV, as a mean over polarisations. No transition at that point up to 3.0 eV higher has a mean Kane energy of 1 eV. But absorption is strong just above that gap, so the transition across the least direct gap doesn't describe the edge.", "Some polarisation reaches 1 per μm at 2.60 eV, and at 3.00 eV all of them do, a spread of 0.40 eV. The first polarisation lies along b and the last at 26° from c, 90° apart.", "Up to 10 eV, the mean ε₂, smoothed by 0.1 eV, has peaks of 2.8 at 2.7 eV, 8.3 at 6.9 eV and 5.7 at 10.0 eV.", "The mean index rises by 0.4271 from 656 to 486 nm, for an Abbe number of 3.8, which doesn't count, since the crystal absorbs at or near those wavelengths.", "The mean indices, the absorption, its onsets and the efficiency are from n and k averaged over the three principal polarisations, whose permittivities are the eigenvalues of the complex tensor. The electronic permittivity is the mean of those eigenvalues in the static limit, and so needn't be the mean index squared.", "Sunlight (AM1.5G) offers 5.2 mA/cm² above the band gap of 2.59 eV, of which a film 500 nm thick on a mirror, with no reflection at its front, absorbs 5.1. With only the radiative loss of a perfect absorber with that gap, a film's efficiency would be 10.7%. That is as uncertain as the absorption near the edge.", "The shift exceeds the gap that it corrects, so the strength of the absorption near the edge is uncertain. Where that absorption is strong, the index is uncertain too, even at long wavelengths. In a magnet one shift for all transitions is crude, and those within an ion's own shell, which colour many such crystals, are missing. With Pu, spin–orbit coupling could lower the edge by anything from almost nothing to about 1.2 eV, and no value from this spectrum is corrected for that. If p, d or f levels of Pu form a band edge, spin–orbit coupling mixes them, which can brighten a weak or forbidden transition, though not one that parity forbids, and can shrink the spread between polarisations. r²SCAN misplaces the f levels of Pu, so the transitions from or to them are unreliable.", "The HSE06 gap to which the spectrum is moved is itself unsure. Another state of the electrons lies only 0.8 meV per atom above the one that is taken, and has a gap of about 2.2 eV, so the shift hangs on a very small difference in energy.", "The remaining notes are on the crystal's structure and ground state.", "The ground state's moments on plutonium are the spins alone, without the orbital moments that spin–orbit coupling brings. The real moments on plutonium, and their order, may be quite different, or they may vanish.", "The magnetic order is undecided, since the lowest states are too close to rank with confidence.", "The gap depends on the order: in r²SCAN and on the same k-points, another state, with a net moment of 6.0 μB per formula unit, has a gap that is 0.15 eV narrower."]}, "run_times": {"this_property": ["HSE06 single point with band energies, 2 runs (24 atoms, 24 k-points, bands at 7 k-points, spin-polarised): 16 to 23 min each on 16 vCPUs (Intel Xeon).", "PBEsol+U single point, 2 runs (24 atoms, 12 k-points, spin-polarised): 29 to 50 s each on 4 vCPUs (Intel Xeon).", "PBEsol+U search for the lowest filling of the orbitals (24 atoms, 12 k-points, spin-polarised, light settings): 5.7 min on 4 vCPUs (Intel Xeon).", "r²SCAN single point with independent-particle optics, 2 runs (24 atoms, 192 k-points, spin-polarised): 2.5 min (1 k-point for the optics, 110 empty bands) and 59 min (152 empty bands, k·p interpolation between the k-points) on 16 vCPUs (Intel Xeon).", "Together these used 27 vCPU-hours.", "Of these, the runs added for an absorption spectrum (methods run: r²SCAN) used 16 vCPU-hours.", "A calculation may also rest on runs that weren't added for it."]}}